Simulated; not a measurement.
{"film": "amorphous In–Ga–Zn oxide (In:Ga:Zn = 3:2:1)", "defect": "one added H", "series": "Added H atoms in amorphous In–Ga–Zn oxide (In:Ga:Zn = 3:2:1), from site to site", "method": "Plane-wave PAW DFT in our DFT code, at the one k-point (¼, ¼, ¼) and at the film's own fixed lattice. r²SCAN found the structures, with the middle of a smooth cutoff at 330 eV in the searches and then at 540 eV. HSE06, DD-PBE0 and HISS are single points at those structures, at 510 eV. DD-PBE0 has 1/ε∞ = 0.267 of exact exchange, by the film's calculated ε∞, and HISS is a double range-separated hybrid. An even number of electrons was relaxed without spin, and then tested for a lower magnetic state in r²SCAN, but in the hybrids only at saddles with a narrow gap. \"HSE06, relaxed\" is no single point, but has each structure converged again in HSE06. At each charge DFT relaxed starting structures about the site, and for a full shell that stayed there a learned potential proposed more. The lowest form at the site was taken, which needn't be the lowest in the cell. Where hops were searched, it then settled, step by step, into any lower minimum that it reaches with its electrons kept, either over less than 0.2 eV or, if that minimum is no hop away, by a way no higher than its lowest hop. Values are for the settled form unless they say otherwise. H was searched throughout one sphere, of radius 3.5 Å about an O, so its forms lie at different places. At +1 it's a hydroxyl. At −1 it was searched as H⁻ on metal, and separately as a hydroxyl beside two electrons that metals trap within 4.2 Å of the H, and a level takes the lower of those in each method unless it says otherwise. That second search mostly began by drawing two metals together as the O between them made way. It had no learned potential, hops or settling, so how fast its form arises is unknown, and charge 0 wasn't started from it. A formation energy has the Fermi level at the conduction edge, counts O from ½O₂ and H from ½H₂ at rest, and has Kumagai and Oba's correction for a charge's images. A level (q/q′) is the Fermi level at which those charges tie. Levels are counted from the same method's conduction edge in the perfect cell, with its atoms at rest, so a negative one is in the gap and a positive one in the band. That edge is at Γ, from a 2×2×2 mesh. Electrons that spread over more than a quarter of the atoms are the band's, and give no value. Atoms' shares and charges, lengths and harmonic wavenumbers are r²SCAN's. A free energy adds the ideal gas and three modes for each atom that comes or goes, and no other change in the film's vibrations or edges. To see whether the glass itself had relaxed, each full shell's form was undone, with any missing O put back in the best of up to 25 holes. A form one hop away wasn't, and may include such a gain. It's the end of one of the lowest few hops, and others may end lower. In, Ga and Zn count as bonded to O within 2.65, 2.35 and 2.5 Å, and to H within 2.45, 2.2 and 2.25. A bond to O is broken or made if it passes that by 0.15 Å on both sides. Coordinates are in Å from the O, the vacant site, the H or the middle of two H.", "film's_making": "The film is modelled by 8 cubic, periodic and stoichiometric cells of 174 atoms, with no surface and no hydrogen of their own. A learned potential cooled each from a melt, at 10 K/ps from 1,900 to 700 K, at no pressure. r²SCAN relaxed the cells to zero pressure, though a cube keeps a shear stress of about 1 GPa, and aged them: it put a vacancy (neutral, and +2) or a proton at each O, or a hydride beside each metal atom, relaxed, undid that and relaxed again, and kept any form that was over 0.04 eV lower with no O–O or metal–metal bond. A wider search can still find lower ones. A sputtered or ALD film isn't made so, and its structure may differ.", "known_errors": "At 34 sites r²SCAN's search was repeated with twice the effort and another seed. Of their 60 forms, 49 kept their energy within 0.05 eV. Seven came out lower, by up to 0.4 eV (about 30% of r²SCAN's gap), and four higher, by up to 0.75. Forms in five compositions were relaxed again in cells eight times as large, in r²SCAN at the lower cutoff and with no new search. Some bare vacancies then gave their electrons to the band, and fell by 0.4 to 1.5 eV (30% of r²SCAN's gap or more), so the small cell can hold forms that a film wouldn't. They were all three neutral ones whose filled level lay within 0.3 eV of the conduction edge, three of 13 from there to 0.7, and seven of nine at +1 within 0.6, but none of 13 deeper forms. With electrons kept at the defect, 39 levels moved by 0.05 eV (root mean square; 4% of that gap), and 81 formation energies by 0.06, but 20 others, in which more than five atoms move over 0.5 Å, by 0.18 (15%). At the same structures, 16 r²SCAN levels differed in VASP by 0.04 eV, and 40 formation energies by 0.07 (root mean squares; 3 and 5% of the gap). From each method's conduction edge, 29 levels lay on average 0.57 eV higher in r²SCAN than in the RPA with G₀W₀'s edge, and 0.40 higher in HSE06 (19 and 14% of G₀W₀'s gap). DD-PBE0's and HISS's differed from the RPA's by 2 and 5% of it (root mean squares), though their gaps are 17% wider. Those tests were made before the hydroxyl was searched at −1. With about twice the starts its energy stayed within 0.05 eV at 17 of 24 sites, fell at six, by up to 0.3 eV (about 25% of r²SCAN's gap), and rose at one, by 0.4. A site then also starts from the whole cell's other minima, which lowered about one in eight, by a median of 0.3 eV and up to 1.2. Others may be missed by as much. In cells eight times as large, 20 forms with two electrons trapped beside one H were relaxed again too. Five of the nine whose filled level lay over r²SCAN's conduction edge or within 0.3 eV of it gave them to the band, but none of 11 deeper ones. With their electrons kept, their levels moved by 0.05 eV (root mean square; 3% of r²SCAN's gap). With the hydroxyl, 13 r²SCAN levels differed in VASP by 0.02 eV (2% of the gap), and 11 lay on average 0.57 eV over the RPA's, HSE06's 0.36 over, DD-PBE0's 0.04 under and HISS's 0.06 over (19, 12, 1 and 2% of G₀W₀'s gap). The correction for images puts its whole charge at the H, which by a model of two point charges lowers its level by about 0.02 eV.", "lab_check": "We found no measured thermodynamic level or formation energy of this defect in an amorphous film, so those and their trends with composition are unchecked. r²SCAN and HSE06 make H a shallow donor in crystalline ZnO, In₂O₃ and β-Ga₂O₃, as H or muonium is observed to be, while DD-PBE0 and HISS put its (+1/−1) level 0.3 eV under β-Ga₂O₃'s conduction edge. In dense amorphous InGaZnO₄ each method makes the lowest H⁺ stabler than the lowest H⁻ up to the conduction edge, in all eight cells, and in HSE06 no neutral atom was stable at any of 58 sites, as measured carriers and muons imply. A hydroxyl beside two trapped electrons, which was searched after that check, is stabler than the cell's lowest H⁺ at the edge in one of them in DD-PBE0 and HISS, and in none in r²SCAN or HSE06. With no bar set, H⁻'s filled level there (at the 50 or so sites where it stood out from the valence band) was on average 27% shallower in HSE06 than a measured state that grows with H but may be OH's, and 3 to 6% deeper in HISS and DD-PBE0. Five of hydrogen's harmonic wavenumbers in crystalline ZnO and In₂O₃ were 5.3% from measured ones in r²SCAN (root mean square, with the stretches' anharmonicity taken out), which just misses our bar of 5%. HSE06's gap of amorphous InGaZnO₄ is 21% under measured ones, and DD-PBE0's and HISS's are 8 to 9% over.", "cell": {"atoms": "In36 Ga24 Zn12 O102", "side_Å": 13.08, "film's_density_g/cm³": 6.15}, "site": "cell 8, site 107, an O that was chosen at random, apart from its cell's others", "cell's_gap_eV": {"r²SCAN": 1.42, "HSE06": 2.54, "DD-PBE0": 3.39, "HISS": 3.45, "HSE06, relaxed": 2.6}, "calculated_static_permittivity_in_the_correction": 14.0, "charges": [{"charge": "+1", "starting_structures": "56, of which 13 went to another place or bonding", "hydrogen_is": "a hydroxyl", "hydrogen": [{"nearest_O_Å": 0.969, "next_O_Å": 2.27, "between_those_O_Å": 2.92, "nearest_O's_metals": "Ga at 1.88 Å (4 O), Zn at 2.07 Å (5 O)", "Bader_charge_e": 0.59}], "from_the_chosen_site_Å": 2.79, "film's_change": {"furthest_move": "Ga by 1.07 Å", "move_over_0.5_Å": "1 Ga and 1 In", "bonds_broken": "2 In–O and 1 Ga–O", "bonds_made": "1 In–O and 1 Ga–O"}, "atoms_within_3.5_Å_xyz": "H 0.00 0.00 0.00; O 0.36 0.88 0.17; O 1.10 -1.63 -1.12; Ga 1.71 0.79 1.48; Zn -1.23 2.15 0.58; O -1.73 -1.36 -1.53; Ga 1.46 -0.26 -2.36; O -0.27 -1.98 1.98; O -2.40 1.23 -0.86; Zn -0.81 -0.33 2.77; O -2.12 0.95 1.86; O -0.06 0.59 -2.99; Ga -1.87 0.35 -2.42; Ga -0.48 -2.70 -1.42; O 2.51 -0.88 1.71; O 0.74 0.98 3.09; Zn -3.44 0.22 0.58", "H's_wavenumbers_cm⁻¹": [3699, 930, 626], "formation_energy_eV": {"r²SCAN": -0.58, "HSE06": -0.5, "DD-PBE0": -0.15, "HISS": -0.22, "HSE06, relaxed": -0.46}, "of_which_the_images'_correction_in_r²SCAN_eV": 0.09, "a_lower_form_one_hop_away": {"hop": "the proton moves to another O", "barrier_in_r²SCAN_eV": 0.58, "formation_energy_eV": {"r²SCAN": -0.92, "HSE06": -0.78, "DD-PBE0": -0.42, "HISS": -0.47, "HSE06, relaxed": -0.74}}, "to_add_for_a_free_energy_eV": {"for its H, against 0.05 bar of H₂": {"100 °C": 0.44}}}, {"charge": "0", "searched_without": "any start from the hydroxyl beside trapped electrons, which with one electron may be a form too, and the lowest", "starting_structures": "2, of which 1 gave electrons to the conduction band", "hydrogen_is": "H on metal", "hydrogen": [{"nearest_O_Å": 2.217, "its_metals": "Zn at 1.67 Å (4 O)", "Bader_charge_e": -0.15}], "from_the_chosen_site_Å": 3.27, "film's_change": {"furthest_move": "O by 0.49 Å"}, "formation_energy_eV": {"r²SCAN": 1.86, "HSE06": 2.22, "DD-PBE0": 2.23, "HISS": 2.32}}, {"charge": "−1", "searched_as": "H⁻ on metal", "starting_structures": "45, of which 5 went to another place or bonding and 5 gave electrons to the conduction band", "hydrogen_is": "H on metal", "hydrogen": [{"nearest_O_Å": 2.563, "its_metals": "Zn at 1.70 Å (4 O), Zn at 1.82 Å (5 O)", "Bader_charge_e": -0.46}], "from_the_chosen_site_Å": 2.89, "film's_change": {"furthest_move": "O by 0.66 Å", "move_over_0.5_Å": "1 O", "bonds_made": "1 In–O"}, "atoms_within_3.5_Å_xyz": "H 0.00 0.00 0.00; Zn 0.99 1.27 -0.55; Zn -0.88 -0.83 1.36; O 0.57 -2.21 1.16; O 0.01 1.18 -2.35; O 0.01 2.69 0.56; O -2.49 0.87 1.02; O -0.17 0.42 2.82; O -2.30 -1.80 0.09; O 2.81 0.99 0.23; Ga 0.17 2.11 2.28; Zn -1.85 2.51 -0.12; Ga 1.24 -2.87 -0.41; O 0.12 -2.55 -1.97; In 0.22 -0.73 -3.16; In -3.23 -0.12 -0.75; O -2.13 -0.96 -2.49", "H's_wavenumbers_cm⁻¹": [1443, 725, 645], "highest_filled_Kohn–Sham_level_with_over_8%_on_H,_where_near_or_over_the_valence_edge_eV": {"r²SCAN": -0.67, "HSE06": -1.58, "DD-PBE0": -2.41, "HISS": -2.32, "HSE06, relaxed": -1.68}, "formation_energy_eV": {"r²SCAN": 1.24, "HSE06": 1.14, "DD-PBE0": 0.77, "HISS": 0.77, "HSE06, relaxed": 1.1}, "of_which_the_images'_correction_in_r²SCAN_eV": 0.11, "a_lower_form_one_hop_away": {"hop": "H moves among the metals", "barrier_in_r²SCAN_eV": 0.6, "formation_energy_eV": {"r²SCAN": 0.83, "HSE06": 0.68, "DD-PBE0": 0.3, "HISS": 0.28, "HSE06, relaxed": 0.64}}, "to_add_for_a_free_energy_eV": {"for its H, against 0.05 bar of H₂": {"100 °C": 0.29, "250 °C": 0.41}}}, {"charge": "−1", "searched_as": "a hydroxyl beside two trapped electrons", "starting_structures": "100, of which 57 gave electrons to the conduction band, 11 went to another place or bonding and 2 trapped their charge elsewhere in the film", "hydrogen_is": "a hydroxyl", "hydrogen": [{"nearest_O_Å": 0.965, "next_O_Å": 2.2, "between_those_O_Å": 2.98, "nearest_O's_metals": "Zn at 2.01 Å (5 O), Zn at 2.09 Å (6 O), Zn at 2.40 Å (6 O)", "Bader_charge_e": 0.57}], "trapped_electrons": {"of_the_highest_filled_level": "In with 4 O has 20% (and gains 0.64 e), In with 4 O has 15% (and gains 0.46 e)", "closest_of_those_metals": "In–In at 2.88 Å, against 3.78 in the perfect film"}, "from_the_chosen_site_Å": 2.63, "film's_change": {"furthest_move": "O by 1.89 Å", "move_over_0.5_Å": "2 O and 1 In", "bonds_broken": "4 In–O", "bonds_made": "2 In–O and 2 Zn–O"}, "atoms_within_3.5_Å_xyz": "H 0.00 0.00 0.00; O 0.08 0.51 0.81; O -1.64 -0.69 -1.29; O 1.09 1.28 -1.52; Zn 1.71 1.64 0.45; O 0.69 -2.29 -0.89; Zn -0.41 -0.60 2.51; O -1.78 -1.62 1.22; Ga -1.23 -2.41 -0.39; In -2.70 0.10 0.44; In 1.52 -0.55 -2.53; Zn -1.14 2.57 1.09; O 1.14 -1.86 2.21; O -2.37 1.96 -0.48; In -0.78 2.31 -1.95; O -2.04 1.08 2.23; Ga 1.78 -2.61 0.66", "H's_wavenumbers_cm⁻¹": [3727, 894, 636], "trapped_electrons'_Kohn–Sham_level_eV": {"r²SCAN": -0.62, "HSE06": -1.26, "DD-PBE0": -2.04, "HISS": -1.82, "HSE06, relaxed": -1.33}, "formation_energy_eV": {"r²SCAN": 0.41, "HSE06": 0.18, "DD-PBE0": -0.19, "HISS": -0.06, "HSE06, relaxed": 0.14}, "of_which_the_images'_correction_in_r²SCAN_eV": 0.11, "to_add_for_a_free_energy_eV": {"for its H, against 0.05 bar of H₂": {"100 °C": 0.44}}, "relaxed_at_+1,_in_r²SCAN_at_the_lower_cutoff": {"over_the_form_given_at_+1_eV": 1.31, "film's_furthest_atom_from_its_first_place_Å": 1.82}}], "level_(+1/−1)_from_the_conduction_edge_eV": {"r²SCAN": 0.49, "HSE06": 0.34, "DD-PBE0": -0.02, "HISS": 0.08, "HSE06, relaxed": 0.3}, "that_level_with_each_form_at_−1_eV": {"searched as H⁻ on metal": {"r²SCAN": 0.91, "HSE06": 0.82, "DD-PBE0": 0.46, "HISS": 0.5, "HSE06, relaxed": 0.78}, "searched as a hydroxyl beside two trapped electrons": {"r²SCAN": 0.49, "HSE06": 0.34, "DD-PBE0": -0.02, "HISS": 0.08, "HSE06, relaxed": 0.3}}, "that_level_with_the_lower_forms_one_hop_away_eV": {"r²SCAN": 0.66, "HSE06": 0.48, "DD-PBE0": 0.12, "HISS": 0.2, "HSE06, relaxed": 0.44}, "stable_charge_at_the_conduction_edge,_before_any_hop": {"r²SCAN": "+1", "HSE06": "+1", "DD-PBE0": "−1", "HISS": "+1", "HSE06, relaxed": "+1"}, "those_methods_agree_on_it": false, "notes": ["At charge 0, in relaxed HSE06, the electrons lie in the conduction band, so there is no value.", "At charge 0, the program warns of gap_may_close in relaxed HSE06.", "At charge 0, relaxing in HSE06 led to another structure, with a move of 1.5 Å, so that has no value.", "In DD-PBE0, the other charge is the stable one after that hop.", "In the second form at −1, the film doesn't go back once the defect is undone, but in r²SCAN stays 2.06 eV over where it began."], "note_on_the_runs": "A run of rough relaxations has up to four, with the time of all and the steps of the longest.", "run_times": ["rough r²SCAN relaxations of a search, in our DFT code, 59 runs (174 to 175 atoms): 127 to 2,155 s each on 4 vCPUs (AMD EPYC, Intel Xeon).", "relaxations with a learned potential, and not DFT, 2 runs (175 atoms): 4 to 6 s each on one shared H100.", "r²SCAN relaxation and single point, in our DFT code, 6 runs (174 to 175 atoms): 179 to 712 s each on 8 vCPUs (AMD EPYC, Intel Xeon).", "single points in HSE06, DD-PBE0, HISS, with the search for lower states, in our DFT code, 4 runs (174 to 175 atoms): 42 to 102 s each on one H100.", "HSE06 relaxation and single point, in our DFT code, 4 runs (174 to 175 atoms): 24 to 76 s each on one H100.", "r²SCAN force constants by finite differences, in our DFT code, 3 runs (175 atoms): 200 to 401 s each on 8 vCPUs (AMD EPYC).", "the molecule H₂ in each method, in our DFT code (2 atoms): 179 s on 8 vCPUs (AMD EPYC).", "single points in HSE06, DD-PBE0, HISS, with the search for lower states, in our DFT code (175 atoms): 2,200 s on 16 vCPUs (Intel Xeon Platinum 8259CL).", "HSE06 relaxation and single point, in our DFT code (175 atoms): 1,430 s on 16 vCPUs (Intel Xeon Platinum 8259CL).", "single points in r²SCAN, HSE06, DD-PBE0, HISS, with the search for lower states, in our DFT code (174 atoms): 135 s on one H100.", "single points in HSE06, with the search for lower states, in our DFT code (174 atoms): 41 s on one H100."]}